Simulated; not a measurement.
{"formula": "C20H20AsF6O4S8", "space_group": "P-1", "property": "Bader charges", "method": {"name": "r²SCAN+rVV10, with Bader's analysis of the density", "program": "our DFT code", "known_error": "In our tests on over 100 crystals, our DFT code's and VASP's mean charges of an element differed by 0.01 e in the median, and by about 0.3 e at most, in perchlorates, where our DFT code's match a calculation with all the electrons."}, "notes": ["Sites are numbered by element in the order of the structure's list, and are given only where an element's atoms differ by 0.05 e or more.", "A Bader charge is not an oxidation state: in a salt it's usually smaller, and in an alloy it also counts how the atoms share the space.", "Our own script averages the atoms' charges, and gives any maximum of the density on a bond between two like atoms of a non-metal or metalloid to those atoms.", "Electrons between the atoms, as in an electride, count as an atom's unless the density has a maximum there."], "values": {"mean_charges_e": {"C": 0.09, "H": 0.07, "As": 3.26, "O": -1.12, "S": 0.29, "F": -0.71}, "charges_of_unlike_sites_e": {"C1": 0.0, "C2": -0.14, "C3": 0.44, "C4": -0.32, "C5": 0.48, "C6": -0.14, "C7": -0.3, "C8": -0.01, "C9": 0.46, "C10": 0.43, "H1": 0.05, "H2": 0.07, "H3": 0.06, "H4": 0.05, "H5": 0.07, "H6": 0.08, "H7": 0.04, "H8": 0.08, "H9": 0.1, "H10": 0.08, "S1": 0.25, "S2": 0.33, "S3": 0.26, "S4": 0.31}, "mean_basin_volumes_Å3": {"C": 8.9, "H": 6.1, "As": 5.0, "O": 13.9, "S": 23.2, "F": 14.9}}, "structure": {"cell": {"a": 6.872, "b": 7.514, "c": 14.005, "alpha": 98.44, "beta": 92, "gamma": 114.6}, "sites": [["C", "2i", 0.0975, 0.135, 0.6985], ["C", "2i", 0.1764, 0.3114, 0.6494], ["C", "2i", 0.2399, 0.6538, 0.0871], ["C", "2i", 0.2519, 0.5038, 0.5057], ["C", "2i", 0.2604, 0.5598, 0.2344], ["C", "2i", 0.2676, 0.5052, 0.6911], ["C", "2i", 0.2689, 0.5571, 0.416], ["C", "2i", 0.3151, 0.591, 0.7967], ["C", "2i", 0.3478, 0.7539, 0.2777], ["C", "2i", 0.4344, 0.843, 0.1294], ["H", "2i", 0.0745, 0.9567, 0.3228], ["H", "2i", 0.0923, 0.6748, 0.0921], ["H", "2i", 0.1196, 0.1784, 0.7772], ["H", "2i", 0.181, 0.041, 0.6784], ["H", "2i", 0.2223, 0.6761, 0.8177], ["H", "2i", 0.2534, 0.6029, 0.0119], ["H", "2i", 0.2762, 0.4736, 0.84], ["H", "2i", 0.4189, 0.1794, 0.8734], ["H", "2i", 0.4465, 0.9629, 0.0917], ["H", "2i", 0.4858, 0.6918, 0.815], ["As", "1a", 0, 0, 0], ["O", "2i", 0.2245, 0.4954, 0.1381], ["O", "2i", 0.4158, 0.9086, 0.2299], ["S", "2i", 0.1432, 0.2585, 0.5223], ["S", "2i", 0.1848, 0.382, 0.3091], ["S", "2i", 0.3397, 0.6777, 0.6123], ["S", "2i", 0.3786, 0.8061, 0.4035], ["F", "2i", 0.1536, 0.0734, 0.112], ["F", "2i", 0.1615, 0.8884, 0.9534], ["F", "2i", 0.1693, 0.2211, 0.9637]], "relaxed_in": "r²SCAN+rVV10", "starting_structure": "a measured one from the Crystallography Open Database"}, "ground_state": {"method": "r²SCAN+rVV10", "program": "our DFT code", "energy_above_hull_meV_per_atom": 249, "magnetic_order": "none"}, "notes_on_the_results": {"notes": ["The remaining notes are on the crystal's structure and ground state.", "The ground state's Fermi level lies about 2.0 eV above a gap of about 0.7 eV, with 7 electrons between them for every 59 atoms, and about 0.2 eV below a gap of about 1.1 eV, with 1 hole between them for every 59 atoms."]}, "run_times": {"this_property": ["Our DFT code, r²SCAN+rVV10 single point with Bader charges (59 atoms, 168 k-points): 55 s on 16 vCPUs (AMD EPYC)."]}}